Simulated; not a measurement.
{"formula": "InSnF3", "space_group": "P2_1/m", "property": "spin–orbit splittings at the band edges", "method": {"name": "r²SCAN with spin–orbit coupling", "program": "dft", "known_error": "In our tests on 11 semiconductors with no atom heavier than tellurium, r²SCAN's split-off energies were typically 5% under the measured ones (in Carrier and Wei, arXiv:cond-mat/0403409), while its gaps are usually too narrow, and its spin splittings have had only one test against measurement (Sakano et al., arXiv:1205.3005)."}, "notes": ["The bands, and so the gap, were made self-consistent with spin–orbit coupling, with no atom moved.", "The crystal has an inversion, which with time reversal keeps every level twofold, so no band's spins are split.", "Coordinates of k are in the reciprocal axes of the conventional cell.", "The remaining notes are on the crystal's structure and ground state.", "The gap of a halide in r²SCAN+rVV10 is typically 25 to 35% too narrow, by our tests."], "caution": "The crystal's structure or ground state is in some doubt; see the notes after the results.", "structure": {"cell": {"a": 4.388, "b": 5.875, "c": 7.453, "beta": 107.75}, "sites": [["In", "2e", 0.1216, 0.25, -0.0637], ["Sn", "2e", 0.7126, 0.25, 0.42], ["F", "2e", 0.1767, 0.25, 0.3507], ["F", "4f", 0.4078, 0.5132, 0.7939]], "relaxed_in": "r²SCAN+rVV10", "starting_structure": "a calculated one from the Alexandria database"}, "values": {"r²SCAN_gap_without_the_coupling_eV": 1.82, "r²SCAN_gap_with_the_coupling_eV": 1.8, "valence_top_at": "near k = (0.3, 0, −0.4)", "conduction_bottom_at": "near k = (0, 0.04, 0)", "valence_spin_splitting_meV": 0, "valence_spin_splitting_coefficient_α_eV_Å": 0, "conduction_spin_splitting_meV": 0, "conduction_spin_splitting_coefficient_α_eV_Å": 0}, "ground_state": {"method": "r²SCAN+rVV10", "program": "dft", "energy_above_hull_meV_per_atom": 106, "magnetic_order": "none"}, "notes_on_the_results": {"notes": ["Without the coupling, neither edge is a threefold level that lies clear of the other bands, so no split-off energy is given.", "The remaining notes are on the crystal's structure and ground state.", "The crystal's relaxation moved far from the starting structure."]}, "run_times": {"this_property": ["r²SCAN single point, 2 runs (10 atoms): 6 s (48 k-points) and 14 s (216 k-points) on 4 vCPUs (AMD EPYC).", "r²SCAN single point with band energies (10 atoms, 48 k-points, bands at 121 k-points): 7 s on 16 vCPUs (AMD EPYC).", "r²SCAN single point with band energies, 2 runs (10 atoms, 48 k-points): 9 s (bands at 30 k-points) and 10 s (bands at 55 k-points) on 4 vCPUs (AMD EPYC).", "r²SCAN+SOC single point with band energies (10 atoms, 48 k-points, with a search for the band edges over many further k-points): 13 s on 16 vCPUs (AMD EPYC).", "Together these used 7.9 vCPU-minutes."]}}